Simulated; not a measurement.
{"formula": "Ni3S2", "space_group": "R32", "property": "sound speeds, the Debye temperature, and rough estimates of the thermal conductivity", "method": {"name": "Christoffel's equation for sound, starting from the crystal as relaxed in BLYP", "program": "dft", "run_in": "BLYP", "by_quantity": ["Debye temperature, longitudinal speed of sound, transverse speed of sound: BLYP, from the elastic constants"], "in_general": "The elastic constants, from strained cells in the ground state's own method, give the speeds and the Debye temperature. Cahill's model gives the conductivity of a glass, and Slack's formula a rough one for the crystal, with no scattering calculated and the anharmonicity guessed from Poisson's ratio. In our test on 51 measured crystals, with r²SCAN's elastic constants, Slack's was typically off by a factor of 2.6, either way. The ground state's own program gives the stresses. Our own scripts fit the elastic constants to them, and apply the published formulas."}, "structure": {"cell": {"a": 5.851, "c": 7.309}, "sites": [["Ni", "9d", 0.743, 0, 0], ["S", "6c", 0, 0, 0.2418]], "relaxed_in": "BLYP", "starting_structure": "a measured one from the Crystallography Open Database"}, "values": {"longitudinal_sound_speed_of_a_polycrystal_in_km/s": 5.43, "shear_sound_speed_of_a_polycrystal_in_km/s": 2.89, "Debye_mean_of_the_sound_speeds_in_km/s": 3.22, "highest_sound_speed_in_any_direction_in_km/s": 5.58, "lowest_sound_speed_in_any_direction_in_km/s": 2.73, "acoustic_impedance_of_a_polycrystal_in_MRayl": 30.0, "Debye_temperature_from_the_elastic_constants_in_K": 394, "least_lattice_thermal_conductivity_at_300_K_by_Cahill's_model_in_W/(m_K)": 0.93, "lattice_thermal_conductivity_at_300_K_by_Slack's_formula_in_W/(m_K)": null}, "notes_on_the_results": {"notes": ["Sound, from the elastic constants by the DFT code's BLYP: in a polycrystal 5.43 km/s lengthwise and 2.89 in shear, from a bulk modulus of 102 GPa, a shear modulus of 46.0 GPa and a density of 5.52 g/cm³. Its acoustic impedance is 30.0 MRayl.", "The three waves' speeds in km/s are 5.56, 2.87 and 2.73 along a; 5.58, 2.73 and 2.73 along c. Over all directions they range from 2.73 to 5.58.", "Debye temperature: 394 K, from a mean speed of 3.22 km/s, which is over the single crystal's directions and weights the slowest waves most.", "Cahill's model gives 0.93 W/(m K) at 300 K for the conductivity that its lattice would have as a glass, which is roughly the least that it could have.", "In BLYP it is a metal, whose electrons carry and scatter heat, so Slack's estimate is left out."]}, "run_times": {"this_calculation": ["BLYP relaxation in a fixed cell for the elastic constants, 4 runs (5 atoms, 16×16×16 k-mesh): from 55 s to 2.2 min (both of those: 4 steps) on 16 vCPUs, summing to 6.1 min."]}}